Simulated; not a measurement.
{"formula": "Ag3TeSe", "space_group": "R-3m", "property": "optical response and colour of a metal", "method": {"name": "r²SCAN+rVV10", "program": "dft", "known_error": "In our tests on 21 metals, its reflectance near 633 nm missed the measured one by 4 percentage points in the median, but by 19 to 28 in copper, TiN and AuAl₂, and in an earlier test by 38 in VN."}, "notes": ["The spectrum is that of independent particles, without local fields or spin–orbit coupling. The free electrons' damping isn't calculated, but taken as 0.1 eV. The transitions between bands are smeared by 0.1 eV, and their lifetimes, which would smooth peaks and dips, are left out.", "A reflectance is a flat surface's at normal incidence, and the colour is that of its mirror reflection in daylight. They and ε are means over polarisations. The film is free-standing and has that mean ε, and the sunlight is AM1.5G. The sphere is far smaller than the wavelength, and a value for a range is a mean over photon energy. The dip is the lowest clear local minimum from 390 to 750 nm, and its place is only rough.", "r²SCAN+rVV10 puts the filled d bands of Ag too high, so any transitions from them begin too low, in a true metal by some tenths of an eV.", "The remaining notes are on the crystal's structure and ground state.", "r²SCAN+rVV10 puts Cu's and Ag's filled d levels too high, so such a compound's gap is typically 0.6 to 1.1 eV too narrow, and can close."], "caution": "Some of these results are doubtful; see the notes after them.", "structure": {"cell": {"a": 8.236, "c": 13.9}, "sites": [["Ag", "18h", 0.1677, 0.8323, 0.1002], ["Te", "6c", 0, 0, 0.3532], ["Se", "6c", 0, 0, 0.145]], "relaxed_in": "r²SCAN+rVV10", "starting_structure": "a calculated one from the Alexandria database"}, "values": {"unscreened_plasma_energy_of_free_electrons_eV": null, "polarisation_of_plasmon_and_onset": "none, as they are those of the mean ε", "lowest_plasmon_eV": null, "interband_onset_eV": null, "reflectance_percent": {"450 nm": 31, "550 nm": 32, "633 nm": 44, "650 nm": 44}, "permittivity_at_633_nm": {"ε1": 6.1, "ε2": 3.4}, "dip_in_reflectance": {"wavelength_nm": 520, "reflectance_percent": 28}, "interband_ε2": {"0.5 eV": 31, "0.75 eV": 31, "1 eV": 20, "1.25 eV": 6.0, "1.5 eV": 3.2, "2 eV": 3.4, "3 eV": 7.9, "5 eV": 7.5}, "colour_CIELAB": {"L*": 66, "a*": 12, "b*": 6, "C*": 13}, "sunlight_absorbed_by_an_opaque_piece_percent": 60, "daylight_through_a_10_nm_film_percent": 64, "width_of_hyperbolic_range_eV": 1.12, "absorption_of_a_small_sphere_in_water_um2_per_um3": {"400 to 700 nm": 15, "700 to 1350 nm": 2.1}, "mean_interband_ε2_from_800_to_2500_nm": 18}, "ground_state": {"method": "r²SCAN+rVV10", "program": "dft", "energy_above_hull_meV_per_atom": 169, "magnetic_order": "none"}, "notes_on_the_results": {"notes": ["In this method it is a semimetal, whose few free carriers depend on how the Fermi level is smeared. Their plasma energy comes out about 0.3 eV (0.1 across c and 0.5 along c), which is too rough to count as a value, and the plasmon gets none either.", "Up to 8 eV, the mean ε₂ of the transitions between bands has local peaks of 34 at 0.8 eV and 11 at 4.0 eV. It is already over 1 at 0.3 eV, the lowest energy that is looked at, so no onset is given.", "At 633 nm, by axis, ε is 12 + 3.0i across c and −6.2 + 4.3i along c. Depending on the polarisation, it reflects 32% across c and 68% along c, a contrast of 36 points.", "Between 0.5 and 5 eV, a small sphere of it in water absorbs with its most prominent peak at 2.14 eV, where its cross-section for each volume is 31 μm² per μm³ and ε is −3.0 + 2.6i for the polarisation that absorbs most. By 5 eV that cross-section has risen further, to 60. The sphere's plasmon needs ε₁ near −3.5 and a small ε₂.", "From 1.04 eV to 2.16 eV the crystal is hyperbolic: ε₁ is negative for one polarisation and positive for another, and in both larger in size than ε₂. The loss matters least at 1.44 eV, where ε is 10 + 0.28i across c and −17 + 10i along c. Its lower end is set by the negative ε₁, and just beyond it ε is −48 + 49i along c. Its upper end is set by the negative ε₁, and just beyond it ε is −2.5 + 2.5i along c.", "The remaining notes are on the crystal's structure and ground state.", "Started from a learned potential's guess instead, DFT relaxes the crystal into another form, with space group R-3m and 26.92 Å³ per atom, which is 16 meV per atom lower.", "Another structure of this formula, one from Alexandria in space group R32, lies 121 meV per atom below the crystal."]}, "run_times": {"this_property": ["r²SCAN+rVV10 single point with independent-particle optics (10 atoms, 256 k-points, 165 bands, k·p interpolation between the k-points): 89 s on 4 vCPUs (Intel Xeon)."]}}